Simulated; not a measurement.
{"formula": "YCoF6", "space_group": "C2", "property": "electric field gradients and quadrupole couplings", "method": {"name": "r²SCAN+U (U = 2.3 eV on Co)", "program": "dft", "known_error": "In our tests on 74 crystals, none a known magnet or with a U, 83 quadrupole couplings lay typically 10% from the measured ones, but small ones can be far off, and in four salts with nearly degenerate d orbitals Fe's Mössbauer splittings were mostly 1.6 to 3 times too large."}, "notes": ["The gradients are for atoms at rest. Vzz is the tensor's principal value of largest size. A coupling is the size of eQVzz/h, for the isotope's tabulated quadrupole moment Q (Stone, IAEA, INDC(NDS)-0833, 2021). A site's number counts its element's sites in the structure's order.", "The gradients are those of the magnetic state, whose order, uneven filling of the orbitals or slight distortion can give a site a gradient or an asymmetry that the structure's symmetry forbids. Where it makes a site's atoms differ, the largest is given. An NQR line leaves out the hyperfine field of that order, which would split it.", "The remaining notes are on the crystal's structure and ground state.", "In our tests on five chlorides and bromides, the gap in r²SCAN with a U was up to 1.5 eV too narrow. We have tested no fluoride, whose gap may be several eV too narrow.", "r²SCAN+U can choose the wrong magnetic order, or give one to a crystal that really has none.", "With a U, an order of the d orbitals can distort a crystal far more than it really does."], "caution": "The crystal's structure or ground state is in some doubt; see the notes after the results.", "structure": {"cell": {"a": 5.166, "b": 8.736, "c": 4.914, "beta": 90.02}, "sites": [["Y", "2a", 0, 0, 0], ["Co", "2b", 0, 0.3366, 0.5], ["F", "4c", 0.1414, 0.182, 0.7312], ["F", "4c", 0.1612, 0.4813, 0.7326], ["F", "4c", 0.199, 0.84, 0.7352]], "relaxed_in": "r²SCAN+U (U = 2.3 eV on Co)", "starting_structure": "a calculated one from the Alexandria database"}, "values": {"sites": {"Y": {"Vzz_1e21_V_per_m2": -4.05, "asymmetry": 0.12}, "Co": {"Vzz_1e21_V_per_m2": 23.1, "asymmetry": 0.07, "Vzz_axis": "at 36° to its shortest bond (to F)", "isotope": "59Co", "quadrupole_coupling_size_MHz": 235, "highest_NQR_line_MHz": 50.3}, "F1": {"Vzz_1e21_V_per_m2": 8.84, "asymmetry": 0.17}, "F2": {"Vzz_1e21_V_per_m2": 8.89, "asymmetry": 0.24}, "F3": {"Vzz_1e21_V_per_m2": 8.33, "asymmetry": 0.07}}}, "ground_state": {"method": "r²SCAN+U", "program": "dft", "energy_above_hull_meV_per_atom": 68, "magnetic_order": "antiferromagnetic"}, "notes_on_the_results": {"notes": ["By Löwdin's projections, Co's d orbitals hold 6.66 electrons, and dxy + dx²−y² − (dxz + dyz)/2 − dz² is +0.79, with z along the axis of Vzz. These counts move charge from anions to cations, so they compare only between sites with like neighbours, and to about 0.03 electron. A positive imbalance makes Vzz more positive, but uneven p orbitals, which aren't counted, often outweigh it.", "The remaining notes are on the crystal's structure and ground state.", "The crystal's relaxation began in space group P312 with 8 atoms in the primitive cell, and didn't keep that symmetry.", "The electrons with a U may settle in several states, and this is the lowest that a search found in this cell."]}, "run_times": {"this_property": ["r²SCAN+U single point with electric field gradients (16 atoms, 168 k-points, spin-polarised): 45 s on 16 vCPUs (AMD EPYC).", "r²SCAN+U single point (16 atoms, 168 k-points, spin-polarised): 68 s on 16 vCPUs (AMD EPYC).", "Together these used 30 vCPU-minutes."]}}